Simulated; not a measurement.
{"title": "Diffusion of Ga through OsAl, by Os vacancies", "series": ["Ga in intermetallic compounds, on a host atom's site", "Guests in OsAl, on the Os site"], "method": "Plane-wave PAW DFT in our DFT code, in a neutral periodic cell of the ideal crystal, of fixed size, at 0 K, with no zero-point energy or spin–orbit coupling. The learned potential PET-MAD-S 1.6 proposed starting structures, and gives none of the values. r²SCAN relaxed them with quicker settings: a 2×2×2 k-mesh, a smearing of 0.2 eV, coarser grids, larger cores for a host's late metals, and plane waves that fade out around 390 eV. r²SCAN's energies are single points at those structures, on a 5×5×5 mesh (interpolated from a coarser one) with that cutoff at 570 eV and a search for lower electronic and magnetic states, and are extrapolated from a smearing of 0.1 eV to none. PBEsol, RPBE and optB86b-vdW gave single points on the coarse mesh, with spin only where r²SCAN has moments and with those structures stretched to each one's own lattice, and take r²SCAN's correction for the mesh.", "search": "The potential found 9 forms and tried 50 paths between them. r²SCAN then made 8 relaxations, screened the saddles that could matter by single points, and made 3 climbing-image elastic bands, from bent starts. No saddle's vibrations were calculated. The search allows one vacancy, within 5.4 Å of the guest, and at most one host atom on a wrong site, so it leaves out clusters of vacancies. This is diffusion through the perfect lattice, while in a real film grain boundaries are often much faster.", "definitions": "The migration barrier is the highest saddle of the lowest path found on which the guest can travel without end, over the defect's lowest form. The pair has to travel as a whole, so the vacancy must also get round the guest, or leave it and come back. A binding energy is positive where the two attract. The activation energies are the highest saddle over the lone guest on its site, with and without the cost of making the vacancy, and hold at low temperature while few guests are paired. But where a vacancy costs less than the binding energy, most guests on these sites are paired in equilibrium, so the one with equilibrium vacancies counts from the pair, and equals the migration barrier. Clusters aren't allowed for. A guest that prefers another sort of site has to pay that difference too. A removed host atom goes to a reservoir at either of two limits. Each is where the host meets that pure element (hexagonal close-packed Os; face-centred cubic Al) or, if that comes first, where the other element's vacancies cost nothing. Each method has its own limits, which are named as in r²SCAN. These are outer bounds, which ignore antisites, the host's other compounds and any that the guest would form. A relaxation volume is by how much the defect would swell a free crystal, and directions are on the conventional cell's three axes.", "known_errors": "Against measurements, the main method's activation energies with equilibrium vacancies, taken at a pure element's chemical potential or midway between the two and not at these records' narrower limits, were 51% off on average (2.25 eV, and at worst 101% too high, for Mo in MoSi₂) for 10 cases in TiC, ZrC, NbC, NiAl, MoSi₂, TiSi₂, CoSi₂ and TiN, and 9 were too high. That misses our mark for the values. The other functionals erred alike. The cell's size and the search's limits explain a part. The rest, which wasn't tested, is probably that real samples are off stoichiometry, and diffuse by clusters of defects or along boundaries. So diffusion in a real film may be many decades faster. The barrier wasn't checked apart from the other terms. In tests, a final mesh 1.6 times as dense moved 9 barriers by 0.01 eV on average (0.4% of their size, and 0.03 eV at most), and 21 vacancies' formation energies by 0.03 eV on average (1.4% of their size, and 0.13 eV at most). Cells of twice the size moved 14 barriers by 0.09 eV on average (3.0% of their size, and 0.39 eV at most), and 12 vacancies' formation energies by 0.07 eV on average (2.3% of their size, and 0.29 eV at most). VASP in our DFT code's place moved 7 barriers by 0.01 eV on average (0.3% of their size, and 0.02 eV at most), and 4 vacancies' formation energies by 0.01 eV on average (0.3% of their size, and 0.02 eV at most). The search can miss a lower path or form. Of 53 routes that a test searched again, twice as hard and with other potentials, 4 ended with a saddle or a resting form over 0.1 eV lower, and 2 with one that much higher, by up to 23% of the barrier. Binding energies are less sure in proportion. The denser mesh moved 7 of them by 0.03 eV on average (9% of their size, and 0.06 eV at most), and the larger cells moved 10 by 0.04 eV (10%, and 0.14 eV at most).", "doubts": ["Some of these results are doubtful; see the notes after them."], "host": {"name": "OsAl", "structure": "CsCl type", "space_group": "Pm-3m (221)", "r²SCAN lattice constants, Å": [2.998, 2.998, 2.998], "r²SCAN bulk modulus, GPa": 253, "supercell": "108 sites, at least 12.72 Å from their images", "formation energy, eV per atom": {"r²SCAN": -0.44, "PBEsol": -0.35, "RPBE": -0.36, "optB86b-vdW": -0.37}, "r²SCAN mean Bader charges, e": {"Os": -2.29, "Al": 2.29}, "r²SCAN chemical potentials, in eV from the pure elements'": {"Os-rich": {"Os": 0.0, "Al": -0.89}, "Al-rich": {"Os": -0.89, "Al": 0.0}}}, "values": {"migration barrier, eV": {"r²SCAN": 3.12, "PBEsol": 3.18, "RPBE": 2.92, "optB86b-vdW": 2.98}, "vacancy's formation energy, eV": {"against pure Os": {"r²SCAN": 1.46, "PBEsol": 1.39, "RPBE": 1.25, "optB86b-vdW": 1.36}, "Os-rich": {"r²SCAN": 1.46, "PBEsol": 1.39, "RPBE": 1.25, "optB86b-vdW": 1.36}, "Al-rich": {"r²SCAN": 0.57, "PBEsol": 0.69, "RPBE": 0.53, "optB86b-vdW": 0.63}}, "activation energy with equilibrium vacancies, eV": {"Os-rich": {"r²SCAN": 4.27, "PBEsol": 4.29, "RPBE": 3.9, "optB86b-vdW": 4.08}, "Al-rich": {"r²SCAN": 3.39, "PBEsol": 3.59, "RPBE": 3.18, "optB86b-vdW": 3.34}}, "binding energy of the lowest pair, eV": {"r²SCAN": 0.3, "PBEsol": 0.28, "RPBE": 0.27, "optB86b-vdW": 0.27}, "activation energy at a fixed concentration of vacancies, eV": {"r²SCAN": 2.81, "PBEsol": 2.9, "RPBE": 2.65, "optB86b-vdW": 2.71}, "r²SCAN binding energy of a pair 5.19 Å apart, partly with the quicker settings, eV": 0.05, "the path's highest hop that moves the guest": {"in which": "the guest moves 3.31 Å", "its top over the lowest pair, eV": {"r²SCAN": 2.45, "PBEsol": 2.4, "RPBE": 2.2, "optB86b-vdW": 2.24}}, "directions": "That barrier is for travel in all three dimensions.", "agreement": "r²SCAN, PBEsol, RPBE and optB86b-vdW put the migration barrier from 2.92 to 3.18 eV, a spread of 8% of r²SCAN's value."}, "rates": {"about": "Each is log₁₀ of a rate in s⁻¹, as ν exp(−E/kT) with that functional's energy. ν is 3 THz, the frequency in a sine-shaped well of the limiting hop's r²SCAN height, length and mass. That leaves out the entropy and the number of equivalent hops, which can add two or more decades, and an error of 0.1 eV is 0.75 decades at 400 °C.", "one pair's passages over the highest saddle": {"100 °C": {"r²SCAN": -29.6, "PBEsol": -30.5, "RPBE": -27.0, "optB86b-vdW": -27.8}, "400 °C": {"r²SCAN": -10.9, "PBEsol": -11.3, "RPBE": -9.4, "optB86b-vdW": -9.9}, "800 °C": {"r²SCAN": -2.2, "PBEsol": -2.5, "RPBE": -1.3, "optB86b-vdW": -1.5}}}, "the lowest form, in r²SCAN": {"form": "The guest is on a site of Os, 0.16 Å from its centre. Empty site: Os (3.2 Å from the guest).", "guest's nearest atoms' distances, Å": {"Al": [2.64, 2.64, 2.64, 2.64, 2.79, 2.79, 2.79, 2.79], "Os": [2.81, 2.92, 2.93, 2.93, 2.93]}, "guest's Bader charge, e": -0.44, "guest's Bader volume, Å³": 16.8, "guest's moment, μB": 0.0, "relaxation volume, Å³": 1.7, "atoms around the guest (x y z from it, Å)": "Al 1.57 1.57 -1.42; Al -1.57 1.57 -1.42; Al 1.57 -1.57 -1.42; Al -1.57 -1.57 -1.42; Al -1.56 1.56 1.72; Al -1.56 -1.56 1.72; Al 1.56 -1.56 1.72; Al 1.56 1.55 1.72; Os 0.00 0.00 -2.81; Os 0.00 2.92 0.17; Os 0.00 -2.92 0.17; Os 2.92 0.00 0.17; Os -2.92 0.00 0.17"}, "the highest saddle, in r²SCAN": {"on a hop in which": "an atom of Os moves 3.03 Å", "that atom's nearest atoms' distances, Å": {"Al": [2.39, 2.39, 2.42, 2.42]}, "guest's nearest atoms' distances, Å": {"Al": [2.65, 2.65, 2.65, 2.65, 2.75, 2.75, 2.76, 2.76], "Os": [2.8, 2.88, 2.9, 2.99, 2.99]}, "guest's Bader charge, e": -0.36, "guest's Bader volume, Å³": 16.1, "guest's moment, μB": 0.0, "relaxation volume, Å³": 5.2, "atoms around the guest (x y z from it, Å)": "Al -1.59 1.55 -1.44; Al -1.59 -1.56 -1.44; Al 1.58 1.60 -1.41; Al 1.58 -1.60 -1.41; Al 1.54 1.70 1.52; Al 1.54 -1.70 1.52; Al -1.49 1.54 1.74; Al -1.49 -1.54 1.74; Os 0.03 0.00 -2.80; Os -2.88 0.00 0.19; Os 2.90 0.00 0.17; Os -0.04 2.98 0.12; Os -0.04 -2.99 0.12"}, "path": {"about": "Energies here are r²SCAN's with the quicker settings, over form A, which is the lowest with the final ones. These hops can be repeated without end, and each round advances the guest by 2.12 Å along [1 0 -1] on average.", "forms": {"A": {"energy, eV": 0.0, "form": "The guest is on a site of Os, 0.16 Å from its centre. Empty site: Os (3.2 Å from the guest)."}, "B": {"energy, eV": 0.32, "form": "The guest is on a site of Os, 0.02 Å from its centre. Empty site: Os (4.2 Å from the guest)."}}, "hops": [{"from": "A", "to": "B", "in which": "an atom of Os moves 3.03 Å", "top, eV": 3.16}, {"from": "B", "to": "A", "in which": "an atom of Os moves 3.03 Å", "top, eV": 3.16}, {"from": "A", "to": "A", "in which": "the guest moves 3.31 Å", "top, eV": 2.5}]}, "notes_on_the_results": {"doubts": ["A host atom's hop limits the path, and atoms can take wrong sites well under its top. Cycles with two host atoms on wrong sites weren't tried, so the barrier is an upper bound."]}, "run_times": ["r²SCAN relaxation of the perfect supercell, in our DFT code (108 atoms): 31 s on 16 vCPUs (AMD EPYC).", "r²SCAN single points at the full cutoff, on the fine mesh with a search for lower electronic states, and on the coarse mesh, in our DFT code, 6 runs (107 to 108 atoms): 37 to 45 s each on one H100.", "single points in PBEsol, RPBE, optB86b-vdW, in our DFT code, 4 runs (107 to 108 atoms): 13 to 22 s each on one H100.", "relaxations of a reference crystal or molecule in each functional, in our DFT code, 8 runs (1 to 8 atoms): 6 to 117 s each on 8 vCPUs (AMD EPYC, AMD EPYC 9755).", "a search for forms and paths with the learned potential PET-MAD-S 1.6, which only proposes structures (107 atoms): 790 s on 8 vCPUs (AMD EPYC).", "a stretch of the search for the lowest path, which is many r²SCAN relaxations and elastic bands, in our DFT code (107 atoms): 68 s on one H100.", "a search for single sites' forms with the learned potential PET-MAD-S 1.6, which only proposes structures, 2 runs (107 to 108 atoms): 64 to 306 s each on 4 vCPUs (AMD EPYC, Intel Xeon).", "r²SCAN relaxations of one site, in our DFT code, 2 runs (107 to 108 atoms): 28 to 48 s each on 8 vCPUs (AMD EPYC, AMD EPYC 9755)."]}